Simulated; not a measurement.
{"material": "amorphous Ge₁₅Sb₁₃Te₇₂", "nominal_atomic_percent": {"Ge": 15.0, "Sb": 13.0, "Te": 72.0}, "how_its_cells_were_made": "A learned potential (a NEP) cooled 6 melts of about 100 atoms (starting temperature 1200 K) at 0.7 K/ps, under 0.3 GPa, and another, PET-MAD, annealed them. VASP, in r²SCAN+rVV10 without spin, then relaxed each glass's atoms and volume at 0 K. The melts were cooled under a load, which was chosen to bring six trial glasses near their measured densities. So fast a quench leaves more disorder than a real glass has, and the composition may really crystallise or unmix.", "cell": "Number 5 of 6. One cell's values scatter about the glass's.", "atoms_in_the_cell": {"Ge": 15, "Sb": 12, "Te": 70}, "structure": {"method": "A learned potential's quench, last relaxed in r²SCAN+rVV10 by our DFT code.", "cubic_cell_side_angstrom": 15.051, "positions_angstrom": {"Ge": [[7.72, 12.46, 4.66], [5.19, 14.75, 6.69], [4.02, 5.99, 11.36], [11.24, 5.2, 10.13], [9.36, 3.97, 13.16], [7.82, 0.19, 13.04], [0.79, 8.81, 13.37], [3.43, 11.83, 14.24], [7.15, 11.37, 13.65], [2.13, 13.66, 7.24], [3.91, 10.52, 5.12], [13.09, 11.27, 11.99], [8.8, 8.83, 1.28], [14.33, 5.04, 2.27], [11.59, 13.39, 3.68]], "Sb": [[12.28, 1.89, 3.81], [6.66, 7.01, 8.78], [0.16, 11.32, 4.51], [2.3, 6.92, 2.13], [8.54, 1.04, 5.66], [6.92, 6.71, 13.19], [1.45, 3.35, 4.8], [13.54, 8.91, 7.44], [15.03, 0.29, 6.96], [12.58, 14.94, 10.65], [3.32, 0.39, 1.03], [10.12, 4.99, 5.99]], "Te": [[5.75, 2.3, 6.25], [10.84, 7.96, 7.16], [13.3, 9.25, 4.55], [10.92, 10.04, 13.43], [11.7, 5.05, 12.7], [9.34, 3.11, 3.9], [11.13, 0.12, 1.83], [1.43, 2.6, 7.63], [5.67, 1.98, 0.87], [1.48, 11.18, 7.86], [5.97, 2.11, 13.18], [5.12, 12.23, 12.26], [3.95, 14.63, 8.99], [6.42, 9.35, 0.22], [3.13, 9.2, 14.45], [13.88, 1.61, 14.85], [3.52, 13.52, 5.0], [12.62, 11.61, 7.24], [11.45, 12.5, 9.59], [0.9, 12.05, 10.53], [10.13, 3.11, 8.98], [5.28, 8.29, 11.31], [1.43, 5.71, 11.12], [0.14, 0.85, 3.99], [2.95, 0.21, 13.3], [12.43, 3.61, 1.11], [5.13, 6.71, 2.31], [1.01, 8.89, 10.76], [1.97, 6.65, 5.02], [10.09, 7.24, 14.69], [2.06, 3.09, 12.24], [13.58, 5.36, 9.03], [1.65, 4.06, 1.66], [6.65, 1.27, 9.56], [0.2, 6.33, 13.9], [0.33, 14.82, 10.08], [14.09, 7.43, 1.33], [11.48, 14.84, 5.84], [8.4, 8.0, 3.73], [1.15, 13.08, 13.82], [4.62, 7.58, 5.07], [10.08, 11.22, 4.22], [4.78, 4.59, 9.32], [10.87, 6.62, 3.72], [13.86, 4.96, 4.79], [12.68, 13.68, 13.15], [10.19, 7.63, 9.85], [8.34, 13.4, 14.82], [5.2, 10.72, 7.95], [4.51, 12.89, 1.33], [7.49, 14.74, 3.43], [7.38, 5.57, 6.24], [7.75, 4.59, 11.21], [8.7, 10.44, 11.76], [8.45, 4.99, 0.39], [4.55, 5.21, 13.78], [10.07, 1.5, 13.41], [6.2, 10.62, 3.7], [4.3, 2.77, 3.97], [14.38, 2.65, 12.37], [10.34, 10.95, 1.27], [13.23, 8.23, 10.55], [12.74, 2.71, 7.96], [8.05, 14.23, 10.61], [7.32, 13.19, 7.17], [7.78, 9.71, 7.96], [13.8, 12.7, 2.5], [4.09, 8.09, 8.01], [2.16, 10.21, 2.89], [14.28, 10.53, 14.49]]}}, "density": {"method": "The volume that VASP's r²SCAN+rVV10 gave after the learned potential's quench.", "known_error": "It was about 4% under the measured density in 32 chalcogenide glasses and films.", "g_per_cm3": 5.59}, "thermal_conductivity": {"method": "Calculated by the harmonic theory of Allen and Feldman, in r²SCAN+rVV10 without spin, by our plane-wave PAW DFT code. That relaxed the cell's atoms again at its volume, to 0.003 eV/Å, and found its force constants by perturbation theory, at 300 eV and Γ. They were interpolated to 4×4×4 wavevectors. The long-ranged forces of the Born charges are left out in this cell, where the filled and empty levels at that k-point, which may be a defect's, lie within 0.5 eV, and the levels there are smeared by 0.05 eV. A mode's diffusivity sums its couplings to the others by the heat flux, and we gave that sum's delta function a Gaussian's standard deviation of 0.28 meV, which is four spacings of the lower half of the modes. The modes have Bose–Einstein statistics, and the structure is frozen at every temperature. Anharmonicity, the long free paths of sound waves, any electrons' heat and a film's interfaces are left out.", "known_error": "It usually reads low, and it failed its check on changes. For about 35 chalcogenide glasses and films at room temperature, it gave a median of about 0.75 of the measured value, and 0.6 to 1.15 for eight in ten. Most bulk selenides read about 0.7, as did Ge₂Sb₂Te₅, the best-measured film, while one laboratory's films and two Te-rich glasses mostly read high. It followed the changes among bulk Ge–Ga–Se glasses, but among like tellurides it did worse than assuming none. Other temperatures are unchecked, and many such glasses soften or crystallise below 600 K.", "at_300_k_w_per_m_k": 0.131, "along_x_y_and_z_at_300_k_w_per_m_k": [0.135, 0.145, 0.112], "by_temperature_w_per_m_k": {"100 K": 0.124, "150 K": 0.128, "200 K": 0.129, "250 K": 0.13, "300 K": 0.131, "400 K": 0.131, "500 K": 0.131, "600 K": 0.131}}, "run_times": ["r²SCAN+rVV10 relaxation, perturbation theory and Allen–Feldman sums in our DFT code (97 atoms): 3,073 s on 16 vCPUs (AMD EPYC)."]}